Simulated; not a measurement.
{"formula": "Cs2Fe2O(PO4)2", "space_group": "P-1", "property": "relaxed structure and formation energy", "method": {"name": "r²SCAN+U (U = 2.5 eV on Fe)", "program": "dft", "known_error": "On oxides and halides with a U in our tests, it missed measured formation enthalpies by 0.03 eV per atom and volumes by 1% on average. Its competing phases and elements may have used any of our builds. Put on one zero, their energies agreed within 0.13 meV per atom in nine of ten, but about one magnetic run in fifty ended in another state."}, "notes": ["The hull is built from a list of measured and predicted phases of these elements, in the same method. Most of those were relaxed by a learned potential and then loosely by DFT, which in a few left the potential's cell as it was.", "The energies of the metals with a U, and of O₂, F₂ and Cl₂, each have a shift that is fitted to measured formation enthalpies.", "A label such as O1 counts that element's sites, in the structure's order.", "The formation energy is relative to bcc Cs, Fe's fitted energy, black P (measured enthalpies usually start from red P or else from white P, which lies higher) and O₂'s fitted energy.", "Our list of phases has no other structure of this formula, so none was compared.", "Its gap is called direct or indirect in the zone of the magnetic cell, which is twice as large as the crystal's primitive cell and folds its bands.", "In our tests on oxides, the gap in r²SCAN with a U missed measured ones by 0.5 eV on average, and was about as often too wide as too narrow.", "r²SCAN+U can choose the wrong magnetic order, or give one to a crystal that really has none."], "structure": {"cell": {"a": 5.036, "b": 7.26, "c": 8.08, "alpha": 95.79, "beta": 107.14, "gamma": 108.82}, "sites": [["Cs", "2i", 0.2125, 0.7966, 0.6504], ["Fe", "2i", 0.1693, 0.2461, 0.9696], ["P", "2i", 0.3807, 0.6528, 0.2354], ["O", "1a", 0, 0, 0], ["O", "2i", 0.074, 0.6746, 0.2121], ["O", "2i", 0.3146, 0.4249, 0.1931], ["O", "2i", 0.4006, 0.2456, 0.5821], ["O", "2i", 0.4864, 0.7438, 0.0879]], "relaxed_in": "r²SCAN+U (U = 2.5 eV on Fe)", "before_relaxation": {"source": "a calculated one from the Open Quantum Materials Database", "space_group": "P-1", "cell": {"a": 4.941, "b": 7.264, "c": 7.837, "alpha": 96.65, "beta": 107.53, "gamma": 108.93}, "sites": [["Cs", "2i", 0.2335, 0.8034, 0.6645], ["Fe", "2i", 0.1675, 0.2484, 0.9656], ["P", "2i", 0.3853, 0.6547, 0.2463], ["O", "1a", 0, 0, 0], ["O", "2i", 0.074, 0.6788, 0.2298], ["O", "2i", 0.3116, 0.4242, 0.2006], ["O", "2i", 0.3769, 0.2381, 0.5665], ["O", "2i", 0.4746, 0.7393, 0.0862]]}}, "values": {"formation_energy_eV_per_atom": -2.284, "energy_above_hull_meV_per_atom": 15, "band_gap_eV": 3.18, "gap_is_direct": true, "least_direct_gap_eV": 3.18, "density_g_per_cm3": 3.71, "volume_Å3_per_atom": 17.39, "magnetic_order": "antiferromagnetic", "kind_of_order_is_decided_in_this_method": true, "net_moment_μB_per_formula_unit": 0.0, "dimensions_of_bonding": 3, "is_polar": false, "nearest_neighbours_Å": {"P–O": 1.49, "Fe–O": 1.79, "Cs–O": 3.0}, "neighbours": {"Cs": "10 O at 3.00 to 3.68 Å [1 more O at 3.83 Å]", "Fe": "4 O (1 at 1.79, 1 at 1.88 and 2 at 1.90 Å) [FeO₄ tetrahedron, angles 106 to 115°]", "P": "4 O (1 at 1.49 and 3 at 1.56 Å)", "O1": "2 Fe at 1.79 Å (180° apart) and 2 Cs at 3.64 Å", "O2, O3 and O5": "1 P at 1.56 Å, 1 Fe at 1.88 to 1.90 Å (P–O–Fe 129 to 130°) and 2 Cs at 3.30 to 3.68 Å", "O4": "1 P at 1.49 Å and 3 Cs (1 at 3.00, 1 at 3.14 and 1 at 3.24 Å)"}, "shortest_distances_of_other_pairs_Å": {"Fe–Fe": 3.58, "Cs–P": 3.73, "Cs–Fe": 3.79}, "lowest_mixture_of_other_formulas": [{"formula": "Cs7Fe7O2(PO4)8", "space_group": "P2_1/c", "share_of_atoms": 0.83, "formation_energy_eV_per_atom": -2.33}, {"formula": "Cs4P2O7", "space_group": "P6_3/mmc", "share_of_atoms": 0.096, "formation_energy_eV_per_atom": -2.492, "structure_is_by_analogy": true}, {"formula": "Fe2O3", "space_group": "R-3c", "share_of_atoms": 0.074, "formation_energy_eV_per_atom": -1.703, "structure_is_from": "the Materials Project"}], "energy_above_that_mixture_meV_per_atom": 15}, "notes_on_the_results": {"notes": ["DFT reaches this structure both by itself and after a learned potential has taken the relaxation's first steps. No distortion of lower symmetry was looked for, except any that an order of spins or orbitals brings, so the crystal may be unstable against one.", "Through its 4 O, Fe shares corners with 1 Fe (Fe–O–Fe 180°) and 3 P. Through its 4 O, P shares corners with 3 Fe. That count leaves out Cs.", "Occupations of the d shells' natural orbitals, out of 1 for each spin, with U = 2.5 eV on Fe: Fe, majority 1.00, 0.99 × 4 and minority 0.22, 0.21, 0.20, 0.14, 0.09."]}, "run_times": {"relaxation_and_ground_state": ["The learned potential PET-OMat, first guess at the structure, which DFT may not use (15 atoms): 13 s on 4 vCPUs (Intel Xeon).", "r²SCAN+U single point, 19 runs (spin-polarised): from 6 s (30 atoms, 12 k-points, light settings) to 69 s (30 atoms, 84 k-points) on 16 vCPUs (Intel Xeon), summing to 4.2 min.", "r²SCAN+U single point, 6 runs (15 atoms, light settings): from 13 s (24 k-points) to 28 s (24 k-points, spin-polarised) on 4 vCPUs (Intel Xeon), summing to 1.9 min.", "r²SCAN+U relaxation, 3 runs (spin-polarised): from 13 s (15 atoms, 24 k-points, 6 steps) to 40 s (30 atoms, 3×3×3 k-mesh, 8 steps) on 16 vCPUs (Intel Xeon), summing to 75 s.", "r²SCAN+U single point with band energies, 2 runs (30 atoms, 84 k-points, spin-polarised): 78 s (bands at 55 k-points) and 2.2 min (bands at 85 k-points) on 16 vCPUs (Intel Xeon).", "Together these used 2.5 vCPU-hours."]}}